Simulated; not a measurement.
{"material": "amorphous In₅₄Ga₄₆ oxide", "family": "amorphous oxide semiconductors", "design": {"base": "In", "second": "Ga", "second_percent": 46, "third": null, "third_percent": 0, "fourth": null, "fourth_percent": 0}, "nominal_atomic_percent": {"Ga": 18.4, "In": 21.6, "O": 60.0}, "method": "One cell of this glass, which learned potentials quenched from the melt and DFT then relaxed. One cell's values scatter about the glass's. Springs kept the hot anions from pairing. So fast a quench leaves more disorder than a real glass has, and the composition may really crystallise or unmix. VASP then calculated the cells in r²SCAN+rVV10 at one k-point, without spin. A cell counts as relaxed if no force is over 0.15 eV/Å. A learned potential proposes how the ions follow a strain or a field, and directions in which it slides are pinned. That can leave one cell's modulus a fifth too high. The moduli are Voigt's averages, an upper bound. Neighbours are counted within 1.32 times the cation's usual distance to its three nearest anions, and their means are over the cations. The mean bond length averages each kind of bond's median. The formation energy is from the elements' crystals and molecules, whose runs had their own cutoff and k-meshes, with no correction. The electrons' responses are plain r²SCAN's. ε∞ is from our DFT code, by perturbation theory on a 3×3×3 mesh, with the cells as VASP had relaxed them. The ions' part of κ is VASP's, with Born charges from a finite field at one k-point. The spectrum is VASP's, of independent electrons on a 3×3×3 mesh, with the empty bands raised by HSE06's shift. Tauc's line is fitted where α is 30,000 to 200,000 per cm, and no gap is given where it ends well below the cells' lowest transitions. The index is at 633 nm, from our DFT code's ε∞, with that spectrum's dispersion.", "check_against_measurements": {"summary": "Against measurements on dense films and bulk glasses of oxides and oxynitrides, this method's mean error, and its root-mean-square error in a change, were: density 1% low and 5% (45 cases); Young's modulus 18% low and 21% (29 cases); index 1% high and 3% (34 cases); dielectric constant κ 3% low and 37% (76 cases); Tauc gap 13% low and 23% (31 cases, and 1 with no value). Over amorphous materials of all sorts, they were 1% high and 2% for 50 bond lengths, and 1% high and 13% for 53 coordination numbers. No formation energy or thermal conductivity was compared. Those cases had ε∞ from VASP's finite field at one k-point, so the index and κ with our DFT code's ε∞ haven't been compared with measurements.", "properties": {"density": {"bar": "met", "least_change_taken_as_resolved": "12%"}, "Young's modulus": {"bar": "missed, with an error in a change of 21% (23% among films), against a bar of 11% and 64% for predicting no change", "least_change_taken_as_resolved": "26%"}, "refractive index": {"bar": "missed, with an error in a change of 4.1% among films, against a bar of 3.5% and 19% for predicting no change", "least_change_taken_as_resolved": "7%"}, "dielectric constant κ": {"bar": "missed, with an error in a change of 37% (45% among films), against a bar of 15% and 90% for predicting no change", "least_change_taken_as_resolved": "57%"}, "mean bond length": {"bar": "missed, with an error in a change of 2.7% among films, against a bar of 2% and 22% for predicting no change", "least_change_taken_as_resolved": "4%"}, "mean coordination number": {"bar": "missed, with an error in a change of 13% (15% among films), against a bar of 10% and 69% for predicting no change", "least_change_taken_as_resolved": "17%"}}}, "atoms_in_the_cell": {"Ga": 18, "In": 22, "O": 60}, "density_g_per_cm3": 6.247, "youngs_modulus_gpa": 110.715, "mean_coordination": 5.125, "mean_bond_length_angstrom": 2.046, "formation_energy_ev_per_atom": -1.878, "static_dielectric_constant": 13.992, "refractive_index": 2.089, "bulk_modulus_gpa": 104.991, "shear_modulus_gpa": 41.803, "electronic_dielectric_constant": 4.154, "hse06_gap_between_levels_at_gamma_ev": 2.602, "failures": [], "structure_from_the_learned_potential": {"cubic_cell_side_angstrom": 10.806, "positions_angstrom": {"Ga": [[5.641, 5.014, 4.463], [6.078, 8.01, 4.796], [5.757, 2.842, 1.715], [0.966, 10.748, 10.735], [3.42, 7.806, 10.652], [1.71, 9.528, 6.154], [8.245, 5.067, 1.507], [4.954, 2.6, 9.266], [9.006, 6.172, 8.024], [3.731, 7.544, 6.944], [10.255, 2.881, 10.421], [6.788, 3.875, 7.154], [2.723, 0.846, 4.15], [5.364, 1.132, 6.45], [9.865, 3.471, 7.207], [8.711, 6.131, 4.36], [10.449, 0.956, 5.395], [3.955, 0.01, 1.527]], "In": [[2.539, 4.876, 8.794], [0.638, 6.17, 6.179], [0.404, 5.837, 0.344], [6.142, 5.578, 9.986], [3.502, 5.623, 2.078], [1.528, 8.847, 2.347], [6.737, 10.752, 3.536], [2.23, 2.87, 1.084], [1.862, 1.688, 7.871], [7.228, 0.597, 0.056], [6.467, 8.825, 7.767], [6.149, 8.115, 1.142], [9.203, 8.561, 2.269], [9.467, 0.586, 8.621], [3.042, 3.728, 5.274], [0.306, 3.75, 3.276], [9.171, 8.763, 5.905], [0.859, 8.205, 8.901], [3.763, 10.218, 9.031], [9.626, 0.975, 2.137], [8.622, 8.554, 9.92], [7.84, 2.744, 4.226]], "O": [[7.444, 5.155, 8.332], [4.685, 9.595, 0.299], [3.691, 1.493, 5.619], [3.893, 5.372, 4.1], [4.046, 8.133, 8.749], [9.59, 10.705, 6.598], [5.373, 4.2, 6.047], [9.663, 7.705, 4.123], [0.075, 7.554, 1.552], [2.979, 10.213, 3.028], [9.867, 2.064, 4.046], [2.207, 2.527, 3.576], [4.794, 6.571, 0.508], [0.583, 1.34, 9.547], [10.378, 9.713, 9.627], [7.784, 9.534, 0.917], [3.571, 1.462, 9.049], [0.26, 2.224, 6.576], [1.111, 4.706, 4.896], [6.772, 4.322, 0.752], [9.567, 4.554, 0.328], [9.166, 1.269, 0.05], [8.849, 10.279, 3.474], [6.714, 7.649, 9.803], [5.852, 8.845, 3.154], [3.062, 8.537, 5.563], [7.944, 6.908, 1.59], [0.416, 8.238, 6.758], [1.271, 3.872, 10.172], [2.994, 7.626, 1.72], [10.002, 6.937, 9.552], [0.148, 2.519, 1.506], [5.12, 10.377, 7.409], [6.085, 2.278, 7.818], [1.531, 4.883, 1.913], [2.124, 9.282, 10.285], [9.051, 4.685, 3.238], [9.264, 6.225, 6.093], [2.462, 6.266, 7.214], [4.582, 4.398, 9.237], [7.152, 9.254, 5.591], [2.019, 6.632, 9.957], [2.522, 0.85, 0.703], [8.326, 3.549, 6.129], [10.6, 5.032, 7.824], [4.089, 3.71, 1.397], [7.616, 10.359, 9.043], [9.254, 2.692, 8.743], [8.431, 8.008, 7.773], [6.869, 6.379, 4.285], [0.176, 10.26, 1.573], [6.285, 3.749, 3.322], [1.14, 10.77, 4.887], [5.466, 7.362, 6.434], [6.652, 1.249, 5.149], [7.572, 1.648, 2.286], [5.082, 1.064, 2.499], [2.611, 3.494, 7.276], [1.962, 10.367, 7.751], [5.708, 1.908, 10.801]]}}, "structure_relaxed_by_dft": {"cubic_cell_side_angstrom": 10.802, "positions_angstrom": {"Ga": [[5.636, 5.013, 4.473], [6.058, 8.006, 4.792], [5.744, 2.835, 1.726], [0.965, 10.742, 10.732], [3.415, 7.783, 10.647], [1.725, 9.516, 6.136], [8.234, 5.062, 1.502], [4.947, 2.606, 9.274], [9.005, 6.17, 8.023], [3.733, 7.535, 6.944], [10.247, 2.884, 10.41], [6.795, 3.866, 7.158], [2.733, 0.847, 4.138], [5.361, 1.133, 6.459], [9.875, 3.475, 7.195], [8.709, 6.13, 4.348], [10.438, 0.944, 5.374], [3.964, 0.021, 1.529]], "In": [[2.514, 4.876, 8.776], [0.627, 6.178, 6.158], [0.397, 5.841, 0.343], [6.136, 5.576, 9.984], [3.497, 5.624, 2.083], [1.53, 8.838, 2.377], [6.734, 10.746, 3.557], [2.225, 2.875, 1.059], [1.866, 1.676, 7.851], [7.21, 0.582, 0.059], [6.46, 8.814, 7.78], [6.157, 8.115, 1.141], [9.213, 8.568, 2.281], [9.453, 0.595, 8.616], [3.029, 3.73, 5.272], [0.313, 3.747, 3.265], [9.156, 8.775, 5.897], [0.867, 8.212, 8.883], [3.776, 10.22, 9.052], [9.617, 0.974, 2.128], [8.627, 8.555, 9.913], [7.845, 2.755, 4.215]], "O": [[7.441, 5.153, 8.342], [4.72, 9.613, 0.299], [3.674, 1.479, 5.638], [3.881, 5.372, 4.107], [4.065, 8.123, 8.751], [9.572, 10.704, 6.596], [5.361, 4.187, 6.056], [9.686, 7.707, 4.13], [0.08, 7.558, 1.554], [2.989, 10.196, 3.025], [9.866, 2.069, 4.033], [2.201, 2.53, 3.58], [4.8, 6.565, 0.52], [0.586, 1.342, 9.534], [10.38, 9.711, 9.616], [7.803, 9.527, 0.928], [3.568, 1.464, 9.027], [0.265, 2.211, 6.562], [1.103, 4.707, 4.892], [6.763, 4.301, 0.742], [9.557, 4.556, 0.321], [9.147, 1.268, 0.044], [8.856, 10.28, 3.496], [6.718, 7.645, 9.806], [5.851, 8.846, 3.14], [3.081, 8.518, 5.532], [7.944, 6.909, 1.611], [0.414, 8.244, 6.744], [1.259, 3.869, 10.156], [2.989, 7.624, 1.725], [10.003, 6.938, 9.55], [0.149, 2.512, 1.495], [5.119, 10.367, 7.419], [6.092, 2.269, 7.832], [1.527, 4.891, 1.906], [2.14, 9.277, 10.279], [9.049, 4.672, 3.231], [9.25, 6.21, 6.089], [2.442, 6.279, 7.21], [4.567, 4.409, 9.232], [7.135, 9.263, 5.577], [2.016, 6.625, 9.951], [2.531, 0.854, 0.694], [8.329, 3.558, 6.114], [10.62, 5.038, 7.822], [4.078, 3.712, 1.407], [7.608, 10.351, 9.04], [9.237, 2.704, 8.73], [8.43, 8.01, 7.763], [6.863, 6.383, 4.277], [0.186, 10.259, 1.588], [6.287, 3.759, 3.318], [1.137, 10.75, 4.867], [5.475, 7.342, 6.443], [6.657, 1.263, 5.156], [7.559, 1.638, 2.284], [5.064, 1.078, 2.542], [2.602, 3.495, 7.266], [1.98, 10.341, 7.747], [5.676, 1.883, 0.012]]}}, "run_times": ["r²SCAN response to a field in our DFT code, 4 runs (100 atoms): 26 to 30 s each on one H100."]}